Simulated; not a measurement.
{"formula": "SrPtSi2", "space_group": "Cmcm", "property": "plasma frequency and Fermi velocity", "method": {"name": "r²SCAN", "program": "The DFT code and BoltzTraP2 26.3.1", "known_error": "In our tests on 28 metals, its plasma frequencies missed the measured ones by 13% in the median and were mostly too high, most of all in the magnets Fe and FeSn, at 1.7 and 2.6 times the measured."}, "notes": ["BoltzTraP2 interpolated the bands from 572 irreducible k-points. The sums over the Fermi surface are at 300 K, without spin–orbit coupling. The plasma frequency is Drude's, unscreened. All electrons are taken to have one mean free path λ, which isn't calculated. Correlations that make electrons heavier are left out."], "structure": {"cell": {"a": 4.448, "b": 17.27, "c": 4.167}, "sites": [["Sr", "4c", 0, 0.1055, 0.25], ["Pt", "4c", 0, 0.3196, 0.25], ["Si", "4c", 0, 0.4608, 0.25], ["Si", "4c", 0, 0.752, 0.25]], "relaxed_in": "r²SCAN", "starting_structure": "a calculated one from the Alexandria database"}, "values": {"plasma_frequency_eV": 4.8, "rms_fermi_velocity_1e5_m_per_s": 6.76, "resistivity_times_mean_free_path_1e-16_ohm_m2": 15.2, "lowest_plasma_frequency_eV": 2.75, "highest_plasma_frequency_eV": 6.05, "resistivity_times_mean_free_path_along_best_axis_1e-16_ohm_m2": 9.39, "resistivity_times_mean_free_path_along_worst_axis_1e-16_ohm_m2": 41.4}, "ground_state": {"method": "r²SCAN", "program": "dft", "energy_above_hull_meV_per_atom": 13, "magnetic_order": "none"}, "notes_on_the_results": {"notes": ["The plasma frequency is 6.05 eV along c, 4.99 along a and 2.75 along b, with a root mean square of 4.80. On their own k-mesh, these sums have 0.39 states per eV and atom at the Fermi level.", "The resistivity times λ is 9.39 × 10⁻¹⁶ Ω m² along c, 14.9 along a and 41.4 along b, with a harmonic mean of 15.2."]}, "run_times": {"this_property": ["r²SCAN single point with band energies (8 atoms, 270 k-points, bands at 88 k-points): 17 s on 4 vCPUs (AMD EPYC).", "r²SCAN single point with band energies, 4 runs (8 atoms, 270 k-points): from 7 s (bands at 224 k-points) to 13 s (bands at 320 k-points) on 16 vCPUs (AMD EPYC), summing to 45 s.", "BoltzTraP2, band interpolation and Boltzmann transport, 3 runs (8 atoms, 5 bands): from 5 s (88 irreducible k-points) to 8 s (572 irreducible k-points) on 4 vCPUs (AMD EPYC), summing to 21 s.", "Together these used 15 vCPU-minutes."]}}